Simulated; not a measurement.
{"formula": "Ni9Zn2Sb", "space_group": "P4/mmm", "property": "Mössbauer parameters", "of": {"nucleus": "121Sb"}, "method": {"name": "r²SCAN", "program": "dft", "known_error": "In our tests its isomer shifts missed 16 measured ones by 0.5 mm/s on average, and its quadrupole couplings missed 83 measured ones of various elements, three of them Sb's, by 10% in the median."}, "notes": ["The parameters are for atoms at rest. Velocities are for the γ ray of 37.13 keV. The coupling is eQVzz, for the ground level's tabulated quadrupole moment Q of −543 mb (Stone, IAEA, INDC(NDS)-0833, 2021).", "The hyperfine field rests on the calculated magnetic order, leaves out its orbital and dipolar parts, and isn't given as a value. At Sb in Pd₂MnSb it was 15% too large (Phys. Rev. C 13, OSTI 7362589).", "The isomer shift is against InSb, from the density at the nucleus by a straight line that is fitted to the measured shifts of 16 sites. In our tests that line put InSb itself at +0.47 mm/s, and not at zero. How well it ranks similar crystals hasn't been tested.", "Spin–orbit coupling is left out, which can move the gradients at and beside Sb. In our tests it moved some heavy elements' by next to nothing, and Bi's in Bi₂Se₃ by over half.", "The gradients are those of the magnetic state, whose order, uneven filling of the orbitals or slight distortion can give a site a gradient or an asymmetry that the structure's symmetry forbids.", "The remaining notes are on the crystal's structure and ground state.", "r²SCAN can give a metal moments that are too large, or that the real one lacks, and can choose the wrong order."], "caution": "The crystal's structure or ground state is in some doubt; see the notes after the results.", "structure": {"cell": {"a": 3.615, "c": 10.602}, "sites": [["Ni", "1a", 0, 0, 0], ["Ni", "2e", 0, 0.5, 0.5], ["Ni", "2g", 0, 0, 0.3375], ["Ni", "4i", 0, 0.5, 0.1772], ["Zn", "2h", 0.5, 0.5, 0.3399], ["Sb", "1c", 0.5, 0.5, 0]], "relaxed_in": "r²SCAN", "starting_structure": "a calculated one from the Alexandria database"}, "values": {"sites": {"Sb": {"isomer_shift_mm_per_s": 2.83, "quadrupole_coupling_mm_per_s": -1.78, "Vzz_1e21_V_per_m2": 4.06, "asymmetry": 0, "Vzz_axis": "along c", "contact_hyperfine_field_T": null}}}, "ground_state": {"method": "r²SCAN", "program": "dft", "energy_above_hull_meV_per_atom": 21, "magnetic_order": "antiferromagnetic", "kind_of_order_is_decided_in_this_method": false}, "notes_on_the_results": {"notes": ["At Sb the calculation gives a contact hyperfine field of zero.", "By Löwdin's projections, Sb's valence shell holds 1.62 s and 3.62 p electrons, of which the p orbital along the axis of Vzz holds 1.20 electrons, and the two across it 1.21 each on average. These counts move charge from anions to cations, so they compare only between sites with like neighbours, and to about 0.03 electron. In our tests an imbalance of under 0.2 electron followed the gradient poorly. In a few test crystals an s electron was worth about −19 mm/s of shift, and a p electron +1.", "The remaining notes are on the crystal's structure and ground state.", "The magnetic order is undecided, since the lowest states are too close to rank with confidence."]}, "run_times": {"this_property": ["r²SCAN single point with electric field gradients, 2 runs (24 atoms, spin-polarised): 55 s (676 k-points) and 64 s (392 k-points) on 16 vCPUs (AMD EPYC).", "r²SCAN single point (24 atoms, 392 k-points, spin-polarised): 86 s on 16 vCPUs (AMD EPYC).", "Together these used 55 vCPU-minutes."]}}